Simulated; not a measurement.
{"formula": "SrMgB2O5", "space_group": "P2_1/c", "property": "surface energy and band edges", "of": {"face": "(1 0 0)", "termination": "O, with O at 0.15 Å and SrB at 0.35 Å beneath it as cut"}, "method": {"name": "r²SCAN on a slab, with HSE06 for the band edges that are marked so", "program": "dft", "known_error": "In our tests on ten faces, ionisation energies were on average 0.4 eV off in HSE06 and 0.8 in r²SCAN, and up to 1.1 and 1.7 too low (MgO), and seven faces' affinities 0.3 and 0.4 eV off on average, and up to 0.9 and 1.2; the surface energy is untested."}, "notes": ["The band edges are the crystal's own, and leave out the face's states in the gap.", "The cut breaks 12.5 Sr–O (2.56 to 2.57 Å) bonds per nm², for the two new faces together.", "The slab is bare and stoichiometric. A learned potential (PET-OMat) chose its cut and starting positions, from which r²SCAN relaxed it, with its middle held. A reconstruction may have been missed.", "The remaining notes are on the crystal's structure and ground state.", "The gap in r²SCAN is typically 20 to 30% too narrow, by our tests."], "caution": "Some of these results are doubtful; see the notes after them.", "values": {"surface_energy_J_per_m2": 0.6, "ionisation_energy_eV": 6.37, "electron_affinity_eV": 0.85, "ionisation_energy_hse06_eV": 7.21, "electron_affinity_hse06_eV": 0.59, "gap_at_face_eV": 4.97, "filled_surface_states_above_valence_top_eV": 0.35, "empty_surface_states_below_conduction_bottom_eV": 0.2, "tensile_surface_stress_averaged_over_directions_N_per_m": -0.7, "outer_atoms_move_out_from_slab_middle_A": {"O": 0.03}}, "structure": {"cell": {"a": 6.466, "b": 5.333, "c": 12.036, "beta": 102.59}, "sites": [["Sr", "4e", 0.1852, 0.1097, 0.1905], ["Mg", "4e", 0.347, 0.5857, 0.3945], ["B", "4e", 0.183, 0.0904, 0.4325], ["B", "4e", 0.3558, 0.6334, 0.1172], ["O", "4e", 0.1281, 0.1817, 0.8845], ["O", "4e", 0.1514, 0.6226, 0.8699], ["O", "4e", 0.2849, 0.082, 0.5493], ["O", "4e", 0.3774, 0.6036, 0.2303], ["O", "4e", 0.3978, 0.6493, 0.5666]], "relaxed_in": "r²SCAN", "starting_structure": "a calculated one from the Materials Project", "slab": {"atoms": 108, "thickness_A": 18.9, "surface_cell": {"a": 5.33, "b": 12.04, "gamma": 90.0}}}, "ground_state": {"method": "r²SCAN", "program": "dft", "energy_above_hull_meV_per_atom": 0, "magnetic_order": "none"}, "notes_on_the_results": {"notes": ["The lowest of the face's empty states lies only 1.05 eV under the vacuum level, and so may reach well outside the face.", "Another cut of this face gives 0.64 J/m²."]}, "run_times": {"this_property": ["The learned potential PET-OMat, first guess at the structure, which DFT may not use (36 atoms): 12 s on 4 vCPUs (Intel Xeon).", "The learned potential PET-OMat, screening and relaxations of candidate slabs, 4 runs: from 3.0 min (at most 128 atoms, 1 face) to 16 min (at most 128 atoms, 12 faces) on 16 vCPUs (AMD EPYC), summing to 32 min.", "r²SCAN relaxation in a fixed cell, 10 runs (cell with vacuum): from 18 s (36 atoms, 12 k-points, 6 steps) to 78 s (108 atoms, 8 k-points, 7 steps) on 16 vCPUs (AMD EPYC), summing to 8.1 min.", "r²SCAN single point, 13 runs: from 9 s (36 atoms, 48 k-points) to 48 s (108 atoms, 8 k-points, cell with vacuum) on 16 vCPUs (AMD EPYC), summing to 5.8 min.", "r²SCAN single point, 5 runs: from 16 s (36 atoms, 32 k-points) to 25 s (72 atoms, 3 k-points, cell with vacuum) on 4 vCPUs (AMD EPYC), summing to 1.8 min.", "r²SCAN single point with band energies, 5 runs (cell with vacuum): from 62 s (72 atoms, 16 k-points, bands at 22 k-points) to 2.0 min (108 atoms, 8 k-points, bands at 18 k-points) on 16 vCPUs (AMD EPYC), summing to 7.3 min.", "r²SCAN single point with band energies, 2 runs (36 atoms, bands at 1 k-point): 13 s (12 k-points) and 19 s (18 k-points) on 4 vCPUs (Intel Xeon).", "HSE06 single point with band energies (36 atoms, 12 k-points, bands at 2 k-points): 29 s on 16 vCPUs (AMD EPYC).", "HSE06 single point, 5 runs (cell with vacuum): from 38 s (36 atoms, 6 k-points) to 77 s (72 atoms, 3 k-points) on 16 vCPUs (AMD EPYC), summing to 5.0 min.", "Together these used 16 vCPU-hours.", "These runs were for 5 cuts of its faces together."]}}